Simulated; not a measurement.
{"formula": "Cd2Sn2SbP3", "space_group": "C2", "property": "surface energy and band edges", "of": {"face": "(0 0 1)", "terminations": ["half a plane of Sb, with Cd at 0.74 Å beneath it as cut", "half a plane of Sb, with Cd at 0.75 Å beneath it as cut"]}, "method": {"name": "r²SCAN+rVV10 on a slab, with HSE06 for the band edges that are marked so", "program": "dft", "known_error": "In our tests on ten faces, ionisation energies were on average 0.4 eV off in HSE06 and 0.8 in r²SCAN, and up to 1.1 and 1.7 too low (MgO), and seven faces' affinities 0.3 and 0.4 eV off on average, and up to 0.9 and 1.2; the surface energy is untested."}, "notes": ["The band edges are the crystal's own, and leave out the face's states in the gap, which either side may hold.", "The cut leaves half of one plane on each side, and a face that ends in a whole plane can have very different values.", "The cut breaks 5.0 Cd–P (2.59 Å), 2.5 Cd–Sb (2.78 Å) and 2.5 Sn–Sb (2.77 Å) bonds per nm², for the two new faces together.", "The slab's two sides differ, so its energy and stress are their means, and any pair of numbers is in the order of the terminations.", "The slab is bare and stoichiometric. A learned potential (PET-OMat) chose its cut and starting positions, from which r²SCAN+rVV10 relaxed it, with its middle held. A reconstruction may have been missed.", "The values leave out spin–orbit coupling."], "caution": "Some of these results are doubtful; see the notes after them.", "values": {"mean_surface_energy_J_per_m2": 0.67, "ionisation_energy_eV": [4.58, 4.63], "electron_affinity_eV": [4.12, 4.17], "ionisation_energy_hse06_eV": [4.72, 4.75], "electron_affinity_hse06_eV": [3.91, 3.95], "empty_surface_states_below_conduction_bottom_eV": 0.12, "mean_tensile_surface_stress_averaged_over_directions_N_per_m": 1.9, "outer_atoms_move_out_from_slab_middle_A": [{"Sb": -0.13}, {"Sb": -0.2}]}, "structure": {"cell": {"a": 13.273, "b": 6.029, "c": 6.097, "beta": 116.65}, "sites": [["Cd", "4c", 0.1358, 0, 0.8632], ["Sn", "4c", 0.1286, 0.5332, 0.3909], ["Sb", "2a", 0, 0.2603, 0], ["P", "2b", 0, 0.7672, 0.5], ["P", "4c", 0.2505, 0.2739, 0.7393]], "relaxed_in": "r²SCAN+rVV10", "starting_structure": "a calculated one from the Open Quantum Materials Database", "slab": {"atoms": 64, "thickness_A": 21.8, "surface_cell": {"a": 7.29, "b": 11.22, "gamma": 78.2}}}, "ground_state": {"method": "r²SCAN+rVV10", "program": "dft", "energy_above_hull_meV_per_atom": 25, "magnetic_order": "none"}, "notes_on_the_results": {"notes": ["Relaxing forms new Sb–P bonds of 2.63 Å.", "It moves Sb atoms by up to 1.2 Å, so the values are of a face that has rearranged, and may no longer end as it was cut.", "Another cut of this face gives 0.68 J/m².", "Another cut of this face, which the learned potential puts about as low or lower, wasn't calculated to the end or failed a check.", "The remaining notes are on the crystal's structure and ground state.", "In r²SCAN+rVV10, a gap as narrow as this crystal's is often half the real one, or less."]}, "run_times": {"this_property": ["The learned potential PET-OMat, first guess at the structure, which DFT may not use (8 atoms): 8 s on 4 vCPUs (Intel Xeon).", "The learned potential PET-OMat, screening and relaxations of candidate slabs, 3 runs (at most 128 atoms): from 57 s (1 face) to 4.2 min (15 faces) on 16 vCPUs, summing to 6.4 min.", "r²SCAN+rVV10 single point, 30 runs: from 18 s (16 atoms, 105 k-points) to 6.1 min (64 atoms, 45 k-points, cell with vacuum) on 16 vCPUs (AMD EPYC), summing to 43 min.", "r²SCAN+rVV10 single point, 8 runs: from 14 s (8 atoms, 140 k-points) to 5.7 min (48 atoms, 15 k-points, cell with vacuum) on 4 vCPUs, summing to 11 min.", "r²SCAN+rVV10 single point (48 atoms, 12 k-points, cell with vacuum): 5 s on one H100 GPU.", "r²SCAN+rVV10 relaxation in a fixed cell, 9 runs (8 k-points, cell with vacuum): from 82 s (48 atoms, 6 steps) to 3.5 min (64 atoms, 8 steps) on 16 vCPUs (AMD EPYC), summing to 19 min.", "r²SCAN+rVV10 relaxation in a fixed cell (48 atoms, 8 k-points, cell with vacuum, 12 steps): 8 s on one H100 GPU.", "r²SCAN+rVV10 single point with band energies, 5 runs (64 atoms, cell with vacuum): from 2.8 min (12 k-points, bands at 17 k-points) to 3.3 min (15 k-points, bands at 17 k-points) on 16 vCPUs (AMD EPYC), summing to 15 min.", "r²SCAN+rVV10 single point with band energies, 2 runs (8 atoms, bands at 1 k-point): 14 s (75 k-points) and 18 s (5×5×5 k-mesh) on 4 vCPUs (AMD EPYC).", "HSE06 single point with band energies (8 atoms, 75 k-points, bands at 1 k-point): 27 s on 16 vCPUs (AMD EPYC).", "HSE06 single point, 3 runs (48 atoms, 6 k-points, cell with vacuum): 63 to 70 min each on 16 vCPUs (AMD EPYC), summing to 3.4 h.", "HSE06 single point, 2 runs (48 atoms, 6 k-points, cell with vacuum): 34 to 36 min each on 32 vCPUs (AMD EPYC).", "Together these used 114 vCPU-hours and 13 s of an H100.", "These runs were for 8 cuts of its faces together."]}}